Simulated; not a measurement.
{"formula": "Hf2FeGe", "space_group": "P2_1/m", "property": "relaxed structure and formation energy", "method": {"name": "r²SCAN", "program": "dft", "known_error": "On magnetic metals in our tests, it missed measured formation enthalpies by 0.08 eV per atom and volumes by 2% on average. Its competing phases and elements may have used any of our builds. Put on one zero, their energies agreed within 0.13 meV per atom in nine of ten, but about one magnetic run in fifty ended in another state."}, "notes": ["The values with spin–orbit coupling rest on a further run, with no atom moved and the spins started along c. All the others leave it out.", "The hull is built from a list of measured and predicted phases of these elements, in the same method. Most of those were relaxed by a learned potential and then loosely by DFT, which in a few left the potential's cell as it was.", "In our tests the cohesive energies of 22 transition metals missed by 0.4 eV per atom on average, and a compound carries its elements' errors in proportion.", "The states at the Fermi level are averaged over about 0.1 eV.", "A label such as Hf1 counts that element's sites, in the structure's order.", "The formation energy is relative to hcp Hf, ferromagnetic bcc Fe and diamond Ge.", "Our list of phases has no other structure of this formula, so none was compared.", "r²SCAN puts the magnetic metals Cr, Fe and Co too low in energy beside many of their compounds, so one that has been made can seem unstable, most of all where that element is among its competing phases. In our tests, the formation energies of CoSb, Co₂P, Zr₂Co, HfCo₂, FeGe, FeSi and Cr₃Si lay about 0.1 to 0.2 eV per atom above measured ones, but those of Pt's alloys with Cr or Fe (CrPt₃, FePt, FePt₃ and Fe₃Pt) lay about as far below.", "r²SCAN can give a metal moments that are too large, or that the real one lacks, and can choose the wrong order."], "structure": {"cell": {"a": 5.396, "b": 3.968, "c": 7.225, "beta": 115.18}, "sites": [["Hf", "2e", 0.2012, 0.25, 0.4127], ["Hf", "2e", 0.7403, 0.25, 0.9375], ["Fe", "2e", 0.1262, 0.25, 0.7867], ["Ge", "2e", 0.6321, 0.25, 0.2876]], "relaxed_in": "r²SCAN", "before_relaxation": {"source": "a guess, made by putting other elements into a structure that a learned potential had relaxed, and scaling its cell", "space_group": "P2_1/m", "cell": {"a": 5.385, "b": 3.666, "c": 7.518, "beta": 109.96}, "sites": [["Hf", "2e", 0.1869, 0.25, 0.407], ["Hf", "2e", 0.7387, 0.25, 0.9447], ["Fe", "2e", 0.129, 0.25, 0.7919], ["Ge", "2e", 0.6271, 0.25, 0.293]]}}, "values": {"formation_energy_eV_per_atom": -0.43, "energy_above_hull_meV_per_atom": 140, "cohesive_energy_eV_per_atom": 5.75, "band_gap_eV": 0.0, "states_at_fermi_level_per_eV_per_atom": 0.45, "unenhanced_sommerfeld_coefficient_mJ_per_K2_per_mol_of_atoms": 1.07, "density_g_per_cm3": 11.52, "volume_Å3_per_atom": 17.5, "magnetic_order": "antiferromagnetic", "kind_of_order_is_decided_in_this_method": true, "net_moment_μB_per_formula_unit": 0.0, "formation_energy_with_spin_orbit_eV_per_atom": -0.433, "band_gap_with_spin_orbit_eV": 0.0, "states_at_fermi_level_with_spin_orbit_per_eV_per_atom": 0.45, "dimensions_of_bonding": 3, "is_polar": false, "nearest_neighbours_Å": {"Fe–Ge": 2.55, "Hf–Fe": 2.64}, "neighbours": {"Hf1": "3 Fe (2 at 2.64 and 1 at 2.90 Å), 4 Ge (2 at 2.79, 1 at 2.81 and 1 at 2.83 Å) and 8 Hf at 3.27 to 3.67 Å", "Hf2": "4 Fe (2 at 2.68, 1 at 2.73 and 1 at 3.02 Å), 3 Ge (2 at 2.80 and 1 at 2.83 Å) and 8 Hf at 3.23 to 3.67 Å", "Fe": "2 Ge at 2.55 Å and 7 Hf at 2.64 to 3.02 Å", "Ge": "2 Fe at 2.55 Å and 7 Hf at 2.79 to 2.83 Å"}, "shortest_distances_of_other_pairs_Å": {"Fe–Fe": 3.97, "Ge–Ge": 3.97}, "lowest_mixture_of_other_formulas": [{"formula": "Hf3Ge2", "space_group": "P4/mbm", "share_of_atoms": 0.625, "formation_energy_eV_per_atom": -0.759, "structure_is_from": "the Materials Project"}, {"formula": "HfFe2", "space_group": "Fd-3m", "share_of_atoms": 0.375, "formation_energy_eV_per_atom": -0.256, "structure_is_from": "the Materials Project"}], "energy_above_that_mixture_meV_per_atom": 140}, "notes_on_the_results": {"notes": ["DFT reaches this structure both by itself and after a learned potential has taken the relaxation's first steps. No distortion of lower symmetry was looked for, except any that an order of spins or orbitals brings, so the crystal may be unstable against one."]}, "run_times": {"relaxation_and_ground_state": ["The learned potential PET-OMat, first guess at the structure, which DFT may not use (8 atoms): 8 s on 4 vCPUs (AMD EPYC).", "r²SCAN single point, 4 runs (8 atoms): from 19 s (72 k-points, spin-polarised) to 22 s (80 k-points, spin-polarised) on 4 vCPUs (AMD EPYC), summing to 81 s.", "r²SCAN single point, 38 runs (spin-polarised): from 11 s (8 atoms, 360 k-points, light settings) to 48 s (16 atoms, 180 k-points, light settings) on 16 vCPUs (AMD EPYC), summing to 14 min.", "r²SCAN relaxation, 11 runs (spin-polarised): from 15 s (8 atoms, 120 k-points, 5 steps) to 98 s (16 atoms, 144 k-points, 10 steps) on 16 vCPUs (AMD EPYC), summing to 8.2 min.", "r²SCAN single point, 3 runs (8 atoms, spin-polarised, light settings): from 36 s (288 k-points) to 42 s (270 k-points) on 16 vCPUs (AMD EPYC), summing to 2.0 min.", "r²SCAN single point with band energies (8 atoms, 630 k-points, bands at 437 k-points, spin-polarised): 78 s on 16 vCPUs (AMD EPYC).", "r²SCAN single point with density of states (8 atoms, 150 k-points, 1,200-point k-mesh for the density of states, spin-polarised): 44 s on 16 vCPUs (AMD EPYC).", "r²SCAN+SOC single point with density of states (8 atoms, 150 k-points, 1,200-point k-mesh for the density of states): 2.2 min on 16 vCPUs (AMD EPYC).", "Together these used 7.7 vCPU-hours."]}}